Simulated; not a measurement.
{"formula": "ZnSnP2", "space_group": "I-42d", "property": "point defect", "of": {"defect": "O on P's site"}, "method": {"name": "HSE06 supercell at one k-point, with the atoms held where r²SCAN left them after a search in PBEsol, and corrected for its size", "program": "VASP 6.6.1, with our DFT code for the band gap and the permittivities, and pydefect 0.10.1 for the correction", "known_error": "Twenty donors' levels were 0.13 eV from measured ones on average, but the eight deeper than 0.1 eV were 0.3 off and the worst 1.2."}, "notes": ["Charges from +1 to −3 were calculated, in a supercell of 48 atoms whose images lie 10.6 Å apart. There, at one mean-value k-point, away from Γ, VASP relaxed 17 defect structures with PBEsol, and then, with r²SCAN, the best at each charge that the defect held. A relaxation stops, often at its first step in the second functional, once it is predicted to gain under 4 meV more in the first or 8 meV in the second, and that gain is counted. One that runs out of steps may have up to 50 meV left. The size correction (after Kumagai and Oba) uses a static permittivity of 12.7 to 13.0 by axis.", "Only the nearest neighbours are listed, so longer bonds may be left out.", "The remaining notes are on the crystal's structure and ground state.", "The gap in r²SCAN is typically 20 to 30% too narrow, by our tests."], "values": {"host_band_gap_eV": 1.67, "stable_charges": [1, -1], "transition_levels": [{"charges": "+1/-1", "above_valence_band_eV": 1.02, "below_conduction_band_eV": 0.65}]}, "structure": {"cell": {"a": 5.65, "c": 11.325}, "sites": [["Zn", "4a", 0, 0, 0], ["Sn", "4b", 0, 0, 0.5], ["P", "8d", 0.2283, 0.25, 0.125]], "relaxed_in": "r²SCAN", "starting_structure": "a calculated one from the Materials Project"}, "ground_state": {"method": "r²SCAN", "program": "our DFT code", "energy_above_hull_meV_per_atom": 0, "magnetic_order": "none"}, "notes_on_the_results": {"notes": ["VASP then ran HSE06 on five of the defect's structures and on the perfect cell, with the atoms held. Those are the states that were stable in r²SCAN or might become so, and the hybrid hasn't tested any other charge. The valence-band top is the perfect cell's highest level, moved by r²SCAN's step from its k-point to the true top, and the gap of 1.7 eV is HSE06's by our DFT code. These values leave out spin–orbit coupling, which narrows the ground state's gap by 0.02 eV.", "As the Fermi level rises through the gap, the defect's charge goes from +1 to −1. (+1/−1) lies 1.02 eV above the valence-band top and 0.65 eV below the conduction-band bottom. It takes more than one electron at once (negative U), and there the charge 0 lies 0.13 eV higher.", "Counting from the valence-band top, the study from r²SCAN's energies, in the same gap, has (+1/−1) at 0.92 eV.", "At a charge of +1, it has 2 Sn at 2.07 Å, where P had 2 Zn at 2.38 Å and 2 Sn at 2.52 Å (of which 2 Zn are now 2.80 to 3.13 Å away), and lies 0.6 Å off the site. At a charge of −1, it has 1 Sn at 2.04 Å and 2 Zn at 2.06 Å, where P had 2 Zn at 2.38 Å and 2 Sn at 2.52 Å (of which 1 Sn is now 2.93 Å away), and lies 0.8 Å off the site."]}, "run_times": {"this_property": ["Our DFT code, r²SCAN single point (8 atoms, 75 k-points): 4 s on 4 vCPUs (AMD EPYC 9R45).", "Our DFT code, HSE06 single point with band energies (8 atoms, 75 k-points, bands at 2 k-points): 29 s on 16 vCPUs (AMD EPYC).", "Our DFT code, r²SCAN single point with band energies (8 atoms, 5×5×5 k-mesh, bands at 4 k-points): 10 s on 4 vCPUs (AMD EPYC).", "Our DFT code, r²SCAN DFPT Γ-point phonons, permittivity and Born charges with their ground state (8 atoms, 147 k-points, 8×8×8 k-mesh for the density and further k-points of its own for the field's response): 30 s on 16 vCPUs (AMD EPYC).", "pydefect, finite-size charge corrections, 25 runs: 2 to 3 s each on 4 vCPUs, summing to 62 s.", "Its runs, timed or not, include those on the perfect crystal, and the semilocal search for the defect's structures."]}}